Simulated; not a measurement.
{"formula": "Sr2YCu2NiO7", "space_group": "Ima2", "property": "magnetic ordering temperature, exchange couplings and magnons", "method": {"name": "r²SCAN linear response, with a classical Monte Carlo", "program": "The DFT code and UppASD 6.0.2"}, "notes": ["The spins are turned slightly, with all the electrons free to relax, and the energy is mapped on E = −Σ J e·e over pairs of unit vectors, so a positive J favours parallel spins.", "The magnons are from linear spin-wave theory without anisotropy.", "The response leaves out the U with which the crystal was relaxed.", "The Curie–Weiss temperature is much rougher than an ordering temperature, and can have the wrong sign where couplings compete.", "A coupling's neighbours are the number of such pairs that an atom of its first site has, on average.", "An element's sites are numbered as they come in the structure.", "The remaining notes are on the crystal's structure and ground state.", "In our tests on ten oxides and oxychlorides of divalent Cu, the gap in r²SCAN with a U missed measured ones by 0.4 eV on average, and was from 1.0 too narrow to 0.4 too wide.", "r²SCAN+U can choose the wrong magnetic order, or give one to a crystal that really has none.", "Where Cu is beyond divalent, the gap and the moments can be false: r²SCAN with a U gave both to LaCuO₃, whose films are paramagnetic metals (Wang et al., arXiv:2504.07369, 2025)."], "structure": {"cell": {"a": 22.707, "b": 5.466, "c": 5.394}, "sites": [["Sr", "8c", 0.1517, 0.0112, 0], ["Y", "4a", 0, 0, 0.0022], ["Cu", "8c", 0.0737, 0.5001, 0.0028], ["Ni", "4b", 0.25, 0.5687, 0.9579], ["O", "4b", 0.25, 0.6215, 0.6136], ["O", "8c", 0.0619, 0.2458, 0.2489], ["O", "8c", 0.065, 0.7467, 0.2564], ["O", "8c", 0.175, 0.0403, 0.5215]], "relaxed_in": "r²SCAN+U (U = 3 eV on Cu and 2.4 eV on Ni)", "starting_structure": "a calculated one from the Alexandria database"}, "values": {"neel_temperature_K": 276, "mean_field_temperature_K": 416, "curie_weiss_temperature_K": -207, "model_keeps_the_order": true, "magnon_bandwidth_meV": 432, "fastest_magnon_speed_km_per_s": 39, "slowest_magnon_speed_km_per_s": 22, "mean_spins_with_what_they_induce_μB": {"Cu": 0.69, "Ni": 2.73}, "chief_couplings": [{"pair": "Cu–Cu", "distance_Å": 3.35, "neighbours": 1, "spins": "opposed", "J_meV": -2.4}, {"pair": "Cu–Cu", "distance_Å": 3.84, "neighbours": 4, "spins": "opposed", "J_meV": -21.0}, {"pair": "Cu–Cu", "distance_Å": 5.39, "neighbours": 2, "spins": "parallel", "J_meV": 4.6}, {"pair": "Cu–Cu", "distance_Å": 5.47, "neighbours": 2, "spins": "parallel", "J_meV": 5.5}, {"pair": "Cu–Cu", "distance_Å": 7.68, "neighbours": 4, "spins": "parallel", "J_meV": -4.8}, {"pair": "Ni–Ni", "distance_Å": 3.35, "neighbours": 2, "spins": "opposed", "J_meV": -31.6}, {"pair": "Cu–Ni", "distance_Å": 4.03, "neighbours": 1, "spins": "parallel", "J_meV": 11.9}]}, "ground_state": {"method": "r²SCAN+U", "program": "dft", "energy_above_hull_meV_per_atom": 44, "magnetic_order": "antiferromagnetic"}, "notes_on_the_results": {"notes": ["In this calculation it is an insulator. The moment on O4 (0.25 μB) counts as induced, and not as a spin. Induced moments are by Hirshfeld's partitioning.", "All of one atom's couplings add up to: Cu +113, Ni +82.0 meV. In such a sum each counts as positive where it favours this order. The model fades them out between 7 and 14 Å, and each sum is of the faded ones, though the chief couplings are given whole. In the model, parallel spins lie 83 meV per spin above this order, with the structure held.", "In the model this order is stable against every small turn, so no spiral, canting or other order lies lower.", "The response is on a k-mesh of 72 points, with a smearing of 0.05 eV.", "With the same couplings, quantum spins that all had one S would have mean-field and Curie–Weiss temperatures (S + 1)/S times as large as these classical ones. But the model's moments differ in size, and if the real spins do too, no such factor holds.", "For Cr, Mn, Fe and Ni, r²SCAN's couplings are usually too strong (judging by Alaei et al., arXiv:2504.15764). Classical spins order too low, which partly hides that in the temperature.", "On Cu, r²SCAN's magnons are probably too high, as Sr₂CuO₂Cl₂'s are by nearly half."]}, "run_times": {"this_property": ["r²SCAN single point (26 atoms, 48 k-points, spin-polarised, light settings): 33 s on 16 vCPUs (AMD EPYC).", "r²SCAN single point with exchange couplings (26 atoms, 72 k-points, spin-polarised): 28 min on 16 vCPUs (Intel Xeon).", "UppASD, classical Heisenberg Monte Carlo temperature scan with the model's ground state and spin waves (6 spins and 596 couplings per cell, supercells of some thousands of spins): 3.0 min on 2 vCPUs (AMD EPYC).", "Together these used 7.6 vCPU-hours."]}}